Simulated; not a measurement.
{"formula": "Sc6CrRh5", "space_group": "Immm", "property": "magnetic ground state among collinear orders", "method": {"name": "r²SCAN", "program": "dft", "known_error": "On metals of V to Ni other than oxides and halides in our tests, it told rightly whether a magnet has a net moment or is an antiferromagnet in 82 of 96, made strong magnets' net moments 14% too large on average, and gave moments to 13 of 22 that have no magnetic order. Its competing phases and elements may have used any of our builds. Put on one zero, their energies agreed within 0.13 meV per atom in nine of ten, but about one magnetic run in fifty ended in another state."}, "notes": ["The moments are spins alone, and a site's is that within a sphere whose radius is about 0.4 of its atom's shortest bond.", "A label such as Rh2 counts that element's sites, in the structure's order.", "r²SCAN puts the magnetic metals Cr, Fe and Co too low in energy beside many of their compounds, so one that has been made can seem unstable, most of all where that element is among its competing phases.", "Plain r²SCAN's moments in the antiferromagnetic metals that we tested were about right where the measured ones are large, but 1 to 2 μB too high where those are about 2 μB or less. Plain r²SCAN also gives moments, small or large, to many metals that have no magnetic order."], "caution": "Some of these results are doubtful; see the notes after them.", "values": {"magnetic_order": "antiferromagnetic", "kind_of_order_is_decided_in_this_method": true, "net_moment_μB_per_formula_unit": 0.0, "site_moments_μB": {"Cr": [3.53, -3.53], "Rh2": [0.03, -0.03]}, "list_of_orders": [{"order": "the ground state's order (spins opposed in none of the Cr–Cr pairs at 4.56 Å, all at 6.50 Å and half at 7.91 Å)", "energy_meV_per_magnetic_atom": -55}, {"order": "spins opposed in all of the Cr–Cr pairs at 4.56 Å, all at 6.50 Å and half at 7.91 Å", "energy_meV_per_magnetic_atom": -54}, {"order": "parallel spins", "energy_meV_per_magnetic_atom": 0}, {"order": "spins opposed in none of the Cr–Cr pairs at 4.56 Å, none at 6.50 Å and all at 7.91 Å", "energy_meV_per_magnetic_atom": 15.5}]}, "structure": {"cell": {"a": 4.557, "b": 6.503, "c": 13.697}, "sites": [["Sc", "4g", 0, 0.2591, 0], ["Sc", "8l", 0, 0.2454, 0.33], ["Cr", "2b", 0, 0.5, 0.5], ["Rh", "2c", 0.5, 0.5, 0], ["Rh", "4i", 0, 0, 0.1625], ["Rh", "4j", 0.5, 0, 0.332]], "relaxed_in": "r²SCAN", "starting_structure": "a calculated one from the Alexandria database"}, "ground_state": {"method": "r²SCAN", "program": "dft", "energy_above_hull_meV_per_atom": 20}, "notes_on_the_results": {"notes": ["By their coarse meshes of k-points, the list's energies can be several meV off.", "Spins are parallel out to 4.56 Å, and opposed in all of the Cr–Cr pairs at 6.50 Å and in half at 7.92 Å. The spins form alternating (011) layers, 5.9 Å apart.", "This is the lowest state found from five collinear starts. The list's distances and energies, per Cr, are from rougher runs with fewer k-points, on the structure relaxed from parallel spins. With the two compared states relaxed and with the full k-points, this state lies 58 meV per Cr below parallel spins. The list leaves out further states, from +19.1 up."]}}